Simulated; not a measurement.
{"formula": "Cu2MnGaTe4", "space_group": "I-42m", "property": "lattice thermal conductivity", "of": {"temperature_K": 300}, "method": {"name": "the phonons' Boltzmann equation with three-phonon, four-phonon and isotope scattering but none by electrons or spins, and wave-like tunnelling between branches, on forces from r²SCAN+rVV10", "program": "The DFT code, phono3py 4.13 and FourPhonon 1.3, with our own scripts for the force constants", "known_error": "In our test on six metals, against the lattice's part in published calculations that have the electrons' scattering, three came within 15% and three were about 2 to 4 times too high, and four carbides and nitrides that we checked for their high values were 4 to 9 times too high."}, "notes": ["The crystal is taken as perfectly ordered, and any mixing of its elements on one kind of site, as in a solid solution, would usually lower the conductivity, and greatly if their masses differ widely.", "The conductivity is a mean over directions, for the perfect lattice as it is at 0 K, whether or not that survives to this temperature.", "The force constants were fitted to the forces in 140 randomly displaced supercells, without the long-range forces of Born charges, which need a gap.", "The forces are those of the ferromagnetic state that was calculated, at 0 K. Heat that the spins carry is left out, and so is their scattering of phonons. That scattering would lower the lattice's part, above all where the spins are disordered.", "The strongest bonds set the cubic forces' share, which says little of a loosely held atom.", "The carriers' medians are weighted by the heat that each mode carries, and that of the free path needn't be the product of the other two. These medians follow whichever modes still carry the heat, so more scattering can raise them.", "Branches are counted from the lowest at each wavevector.", "The phonons' mesh has 1,210 wavevectors, and a listed mode's share of the heat is that of all its equivalent wavevectors together. The modes nearest Γ also stand for the longer waves that the mesh misses, so their shares, and those of the lowest frequencies, depend on the mesh. The four-phonon rates are sampled at random, so the lifetime and share of a mode that is scattered mostly that way can be far off.", "Tunnelling between branches is in the conductivity, and is left out of the shares of the heat and of the medians.", "The heat capacity and the diffusivity too are the vibrations' alone.", "The supercells' electrons are smeared by 0.2 eV, which weakens any anomaly that comes from the Fermi surface.", "Wavevectors q are in the reciprocal axes of the conventional cell.", "The values leave out spin–orbit coupling.", "The remaining notes are on the crystal's structure and ground state.", "r²SCAN+rVV10 can give a metal moments that are too large, or that the real one lacks, and can choose the wrong order."], "caution": "Some of these results are doubtful; see the notes after them.", "structure": {"cell": {"a": 6.022, "c": 11.95}, "sites": [["Cu", "4d", 0, 0.5, 0.25], ["Mn", "2a", 0, 0, 0], ["Ga", "2b", 0, 0, 0.5], ["Te", "8i", 0.2531, 0.2531, 0.1323]], "relaxed_in": "r²SCAN+rVV10", "starting_structure": "a calculated one from the Alexandria database"}, "values": {"conductivity_W_per_m_K": 7.5, "conductivity_by_axis_W_per_m_K": {"a": 7.5, "b": 7.5, "c": 7.3}, "isotopically_pure_conductivity_W_per_m_K": 7.6, "conductivity_in_100_nm_grains_W_per_m_K": 3.5, "conductivity_by_axis_within_one_100_nm_grain_W_per_m_K": {"a": 3.6, "b": 3.6, "c": 3.5}, "frequency_below_which_heat_is_carried_in_100_nm_grains_cm-1": {"50%": 41, "90%": 91}, "percent_of_heat_by_the_lowest_three_branches_in_100_nm_grains": 58, "lattice_thermal_diffusivity_mm2_per_s": 5.1, "isochoric_heat_capacity_MJ_per_m3_K": 1.47, "heat_carriers": {"median_free_path_nm": 130, "median_speed_km_per_s": 1.7, "median_lifetime_ps": 71, "percent_of_heat_capacity_that_carries_half_the_heat": 1.1}, "frequency_below_which_heat_is_carried_cm-1": {"50%": 29, "90%": 72}, "percent_of_heat_by_frequency_cm-1": {"0 to 10": 7, "10 to 20": 20, "20 to 30": 24, "30 to 40": 18, "40 to 50": 8, "50 to 60": 6, "60 to 70": 6, "70 to 80": 3, "80 to 90": 3, "90 to 100": 2, "over 100": 4}, "percent_of_heat_by_branch": {"1": 27, "2": 28, "3": 22, "4": 2, "5": 2, "6": 3, "7 to 24": 15}, "modes_that_carry_the_most_heat": [{"branch": 3, "at": "q = (1/11, 0, 0)", "equivalent_wavevectors": 4, "frequency_cm-1": 17, "speed_km_per_s": 3.4, "lifetime_ps": 240, "percent_of_heat": 4.2}, {"branch": 3, "at": "q = (1/11, 0, 1/5)", "equivalent_wavevectors": 8, "frequency_cm-1": 27, "speed_km_per_s": 3.5, "lifetime_ps": 120, "percent_of_heat": 4.0}, {"branch": 2, "at": "q = (1/11, 0, 0)", "equivalent_wavevectors": 4, "frequency_cm-1": 10, "speed_km_per_s": 1.9, "lifetime_ps": 590, "percent_of_heat": 3.3}, {"branch": 3, "at": "q = (1/11, 1/11, 0)", "equivalent_wavevectors": 4, "frequency_cm-1": 26, "speed_km_per_s": 3.6, "lifetime_ps": 170, "percent_of_heat": 2.9}, {"branch": 2, "at": "q = (1/11, 0, 1/5)", "equivalent_wavevectors": 8, "frequency_cm-1": 14, "speed_km_per_s": 1.9, "lifetime_ps": 240, "percent_of_heat": 2.3}, {"branch": 3, "at": "q = (0, 0, 1/5)", "equivalent_wavevectors": 2, "frequency_cm-1": 19, "speed_km_per_s": 3.4, "lifetime_ps": 220, "percent_of_heat": 2.2}, {"branch": 3, "at": "q = (1/11, 1/11, 1/5)", "equivalent_wavevectors": 8, "frequency_cm-1": 34, "speed_km_per_s": 3.6, "lifetime_ps": 68, "percent_of_heat": 2.1}, {"branch": 1, "at": "q = (1/11, 0, 0)", "equivalent_wavevectors": 4, "frequency_cm-1": 10, "speed_km_per_s": 1.9, "lifetime_ps": 350, "percent_of_heat": 1.8}], "heat_capacity_weighted_anharmonic_linewidth_percent_of_frequency": 1.3, "cubic_forces_at_classical_thermal_displacements_percent_of_harmonic": 23, "four_phonon_percent_of_heat_carrying_phonons_scattering": 20, "tunnelling_percent_of_conductivity": 2}, "ground_state": {"method": "r²SCAN+rVV10", "program": "dft", "energy_above_hull_meV_per_atom": 29, "magnetic_order": "ferromagnetic"}, "notes_on_the_results": {"notes": ["Its phonons live so long that scattering by electrons, which is left out, may well dominate. So the conductivity may be several times too high, and fall too fast with temperature.", "In r²SCAN+rVV10 the crystal has no gap, or one of under 0.1 eV. Heat that electrons carry, which is most of a good metal's, is left out, and so is their scattering of phonons. In our test, InAs, InSb and black phosphorus, whose calculated gaps are under 0.1 eV, came within 13% of their measured conductivities. Cu, TiC and θ-TaN came within 15% of the lattice's part in published calculations that have that scattering, but W was 4 times as high. Al was about 2 to 3.5 times as high as published even without it. TiN, HfN, TaC and NbC, which were checked for their high values, were 4 to 9 times as high as published lattice parts.", "The conductivity would be 27% higher without four-phonon scattering, and 1% lower in the relaxation-time approximation.", "Our own correction for the longest sound waves, which phono3py's mesh samples poorly, gives 11% of the conductivity.", "The grains' walls are taken to scatter every phonon. The conductivity in grains includes 0.12 W/(m K) of tunnelling, which was calculated again with the walls' scattering added to the modes' widths. The values by axis within one grain include tunnelling.", "By the fitted force constants, the lowest optical mode at Γ is 53 cm⁻¹, moving the atoms mostly perpendicular to c, with 61% of its kinetic energy on Te, 20% on Cu and 14% on Mn; and the lowest mode of the waves that double the cell, at q = (1/2, 0, 1/2), is 37 cm⁻¹, with 63% of its kinetic energy on Te, 21% on Cu and 14% on Ga. Under 40 cm⁻¹ the fit can be off by tens of cm⁻¹, and can hide a weak instability. A mode can be low because its atoms are heavy, so these shares needn't show which atom is held most loosely.", "A separate calculation of its harmonic spectrum, by frozen waves, found no imaginary mode at its own wavevectors."]}, "run_times": {"this_property": ["Drawing of randomly displaced supercells: 1 s on 4 vCPUs (AMD EPYC).", "r²SCAN+rVV10 single point, 144 runs (spin-polarised): from 24 s (32 atoms, 16 k-points) to 1.7 min (40 atoms, 32 k-points) on 16 vCPUs, summing to 2.1 h.", "phono3py and FourPhonon, phonon Boltzmann transport with three-phonon scattering and randomly sampled four-phonon processes, after a fit of force constants to given forces (8 atoms, 1,210 three-phonon q-points): 2.6 min on 16 vCPUs (Intel Xeon).", "Together these used 35 vCPU-hours."]}}